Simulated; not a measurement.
{"formula": "C19H16BrP", "space_group": "P2_1", "property": "electric field gradients and quadrupole couplings", "method": {"name": "r²SCAN+rVV10", "program": "dft", "known_error": "In our tests on 74 crystals, 83 quadrupole couplings of various elements lay typically 10% from the measured ones, and within 25% four times in five, though small ones can be far off."}, "notes": ["The gradients are for atoms at rest. Vzz is the tensor's principal value of largest size. A coupling is the size of eQVzz/h, for the isotope's tabulated quadrupole moment Q (Stone, IAEA, INDC(NDS)-0833, 2021). A site's number counts its element's sites in the structure's order.", "Our tests had no ²H. Where water or a CH₃, NH₃ or NH₄ group turns, a measured coupling is an average, and can be far smaller.", "The remaining notes are on the crystal's structure and ground state.", "In a crystal of molecules, the gap in r²SCAN+rVV10 was typically 35 to 45% narrower than by G₀W₀ in our tests."], "caution": "Some of these results are doubtful; see the notes after them.", "structure": {"cell": {"a": 10.057, "b": 6.897, "c": 10.754, "beta": 101.16}, "sites": [["C", "2a", 0.0056, 0, 0.323], ["C", "2a", 0.0268, 0.6931, 0.6606], ["C", "2a", 0.0715, 0.3211, 0.4], ["C", "2a", 0.1259, 0.2945, 0.0721], ["C", "2a", 0.1373, 0.9354, 0.3672], ["C", "2a", 0.1726, 0.4955, 0.1297], ["C", "2a", 0.1891, 0.1304, 0.8709], ["C", "2a", 0.1909, 0.2766, 0.9576], ["C", "2a", 0.2045, 0.2577, 0.4443], ["C", "2a", 0.2362, 0.0631, 0.4268], ["C", "2a", 0.2584, 0.5784, 0.0427], ["C", "2a", 0.2654, 0.1534, 0.7751], ["C", "2a", 0.2658, 0.4456, 0.9448], ["C", "2a", 0.3271, 0.7506, 0.0468], ["C", "2a", 0.341, 0.4752, 0.8469], ["C", "2a", 0.3418, 0.3167, 0.7609], ["C", "2a", 0.4006, 0.7891, 0.9507], ["C", "2a", 0.4068, 0.659, 0.8547], ["C", "2a", 0.422, 0.3139, 0.6575], ["H", "2a", 0.0153, 0.2846, 0.0459], ["H", "2a", 0.0444, 0.471, 0.4136], ["H", "2a", 0.0713, 0.3999, 0.7225], ["H", "2a", 0.0872, 0.5903, 0.1367], ["H", "2a", 0.1297, 0.7436, 0.6946], ["H", "2a", 0.1343, -0.0038, 0.8763], ["H", "2a", 0.1578, 0.1775, 0.14], ["H", "2a", 0.1633, 0.7847, 0.3552], ["H", "2a", 0.2321, 0.4809, 0.2257], ["H", "2a", 0.2677, 0.035, 0.7091], ["H", "2a", 0.2565, 0.5679, 0.5525], ["H", "2a", 0.3246, 0.8586, 0.1198], ["H", "2a", 0.3388, 0.0104, 0.4599], ["H", "2a", 0.4415, 0.1641, 0.6333], ["H", "2a", 0.4517, 0.927, 0.9503], ["H", "2a", 0.4793, 0.8823, 0.3142], ["P", "2a", 0.3388, 0.4299, 0.5055], ["Br", "2a", 0.4951, 0.2555, 0.2689]], "relaxed_in": "r²SCAN+rVV10", "starting_structure": "a measured one from the Crystallography Open Database"}, "values": {"sites": {"C1": {"Vzz_1e21_V_per_m2": 3.17, "asymmetry": 0.01}, "C2": {"Vzz_1e21_V_per_m2": 2.92, "asymmetry": 0.21}, "C3": {"Vzz_1e21_V_per_m2": 2.78, "asymmetry": 0.15}, "C4": {"Vzz_1e21_V_per_m2": 0.91, "asymmetry": 0.61}, "C5": {"Vzz_1e21_V_per_m2": 2.93, "asymmetry": 0.21}, "C6": {"Vzz_1e21_V_per_m2": 0.89, "asymmetry": 0.66}, "C7": {"Vzz_1e21_V_per_m2": 2.42, "asymmetry": 0.21}, "C8": {"Vzz_1e21_V_per_m2": 2.92, "asymmetry": 0.45}, "C9": {"Vzz_1e21_V_per_m2": 2.58, "asymmetry": 0.35}, "C10": {"Vzz_1e21_V_per_m2": 2.73, "asymmetry": 0.14}, "C11": {"Vzz_1e21_V_per_m2": 3.13, "asymmetry": 0.38}, "C12": {"Vzz_1e21_V_per_m2": 2.67, "asymmetry": 0.1}, "C13": {"Vzz_1e21_V_per_m2": 2.75, "asymmetry": 0.22}, "C14": {"Vzz_1e21_V_per_m2": 2.29, "asymmetry": 0.3}, "C15": {"Vzz_1e21_V_per_m2": 1.98, "asymmetry": 0.36}, "C16": {"Vzz_1e21_V_per_m2": 2.1, "asymmetry": 0.57}, "C17": {"Vzz_1e21_V_per_m2": 2.83, "asymmetry": 0.19}, "C18": {"Vzz_1e21_V_per_m2": 3.16, "asymmetry": 0.87}, "C19": {"Vzz_1e21_V_per_m2": 1.12, "asymmetry": 0.97}, "H1": {"Vzz_1e21_V_per_m2": 2.75, "asymmetry": 0.04, "isotope": "2H", "quadrupole_coupling_size_MHz": 0.19, "highest_NQR_line_MHz": 0.144}, "H2": {"Vzz_1e21_V_per_m2": 2.84, "asymmetry": 0.07, "isotope": "2H", "quadrupole_coupling_size_MHz": 0.196, "highest_NQR_line_MHz": 0.151}, "H3": {"Vzz_1e21_V_per_m2": 2.89, "asymmetry": 0.06, "isotope": "2H", "quadrupole_coupling_size_MHz": 0.2, "highest_NQR_line_MHz": 0.153}, "H4": {"Vzz_1e21_V_per_m2": 2.75, "asymmetry": 0.02, "isotope": "2H", "quadrupole_coupling_size_MHz": 0.19, "highest_NQR_line_MHz": 0.144}, "H5": {"Vzz_1e21_V_per_m2": 2.88, "asymmetry": 0.06, "isotope": "2H", "quadrupole_coupling_size_MHz": 0.199, "highest_NQR_line_MHz": 0.152}, "H6": {"Vzz_1e21_V_per_m2": 2.9, "asymmetry": 0.07, "isotope": "2H", "quadrupole_coupling_size_MHz": 0.2, "highest_NQR_line_MHz": 0.153}, "H7": {"Vzz_1e21_V_per_m2": 2.74, "asymmetry": 0.03, "isotope": "2H", "quadrupole_coupling_size_MHz": 0.189, "highest_NQR_line_MHz": 0.143}, "H8": {"Vzz_1e21_V_per_m2": 2.89, "asymmetry": 0.06, "isotope": "2H", "quadrupole_coupling_size_MHz": 0.2, "highest_NQR_line_MHz": 0.153}, "H9": {"Vzz_1e21_V_per_m2": 2.75, "asymmetry": 0.02, "isotope": "2H", "quadrupole_coupling_size_MHz": 0.19, "highest_NQR_line_MHz": 0.143}, "H10": {"Vzz_1e21_V_per_m2": 2.86, "asymmetry": 0.09, "isotope": "2H", "quadrupole_coupling_size_MHz": 0.198, "highest_NQR_line_MHz": 0.152}, "H11": {"Vzz_1e21_V_per_m2": 1.67, "asymmetry": 0.1, "isotope": "2H", "quadrupole_coupling_size_MHz": 0.116, "highest_NQR_line_MHz": 0.09}, "H12": {"Vzz_1e21_V_per_m2": 2.88, "asymmetry": 0.06, "isotope": "2H", "quadrupole_coupling_size_MHz": 0.199, "highest_NQR_line_MHz": 0.152}, "H13": {"Vzz_1e21_V_per_m2": 2.82, "asymmetry": 0.07, "isotope": "2H", "quadrupole_coupling_size_MHz": 0.195, "highest_NQR_line_MHz": 0.15}, "H14": {"Vzz_1e21_V_per_m2": 2.72, "asymmetry": 0.03, "isotope": "2H", "quadrupole_coupling_size_MHz": 0.188, "highest_NQR_line_MHz": 0.143}, "H15": {"Vzz_1e21_V_per_m2": 2.86, "asymmetry": 0.07, "isotope": "2H", "quadrupole_coupling_size_MHz": 0.197, "highest_NQR_line_MHz": 0.151}, "H16": {"Vzz_1e21_V_per_m2": 2.82, "asymmetry": 0.04, "isotope": "2H", "quadrupole_coupling_size_MHz": 0.195, "highest_NQR_line_MHz": 0.148}, "P": {"Vzz_1e21_V_per_m2": -11.6, "asymmetry": 0.05}, "Br": {"Vzz_1e21_V_per_m2": 74.2, "asymmetry": 0.13, "Vzz_axis": "towards a neighbouring C", "isotope": "79Br", "quadrupole_coupling_size_MHz": 554, "highest_NQR_line_MHz": 278}}}, "ground_state": {"method": "r²SCAN+rVV10", "program": "dft", "energy_above_hull_meV_per_atom": 184, "magnetic_order": "none"}, "notes_on_the_results": {"notes": ["Among the atoms of Br, Vzz lies along 2 different directions.", "By Löwdin's projections, Br's p orbital along the axis of Vzz holds 1.21 electrons, and the two across it 1.94 each on average. These counts move charge from anions to cations, so they compare only between sites with like neighbours, and to about 0.03 electron. In our tests such counts followed large changes of a gradient, but not always those of about 10%.", "Where the asymmetry is near 1, Vzz's sign and axis say little."]}, "run_times": {"this_property": ["r²SCAN+rVV10 single point with electric field gradients (74 atoms, 54 k-points): 25 s on 16 vCPUs (AMD EPYC).", "r²SCAN+rVV10 single point (74 atoms, 54 k-points): 40 s on 16 vCPUs (AMD EPYC).", "Together these used 17 vCPU-minutes."]}}